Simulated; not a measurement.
{"formula": "Ag6AuF12", "space_group": "P-1", "property": "refractive index and optical absorption", "method": {"name": "r²SCAN by independent particles, moved to HSE06's gap, without excitons, local fields, phonons or spin–orbit coupling", "program": "dft"}, "notes": ["Coordinates of k are in the reciprocal axes of the conventional cell.", "The remaining notes are on the crystal's structure and ground state.", "r²SCAN can choose the wrong magnetic order, or give one to a crystal that really has none."], "caution": "Some of these results are doubtful; see the notes after them.", "values": {"refractive_index_at_589_nm": null, "onset_of_direct_absorption_at_1_per_μm_eV": null}, "structure": {"cell": {"a": 6.541, "b": 6.545, "c": 7.154, "alpha": 100.49, "beta": 102.78, "gamma": 97.16}, "sites": [["Ag", "2i", 0.1374, 0.3074, 0.5998], ["Ag", "2i", 0.311, 0.599, 0.1407], ["Ag", "2i", 0.3984, 0.8429, 0.6719], ["Au", "1a", 0, 0, 0], ["F", "2i", 0.0509, 0.8984, 0.6465], ["F", "2i", 0.0541, 0.2914, 0.9715], ["F", "2i", 0.1485, 0.5881, 0.3813], ["F", "2i", 0.305, 0.9887, 0.0739], ["F", "2i", 0.3421, 0.5429, 0.8291], ["F", "2i", 0.4165, 0.1925, 0.5821]], "relaxed_in": "r²SCAN", "starting_structure": "a calculated one from the Alexandria database"}, "ground_state": {"method": "r²SCAN", "program": "dft", "energy_above_hull_meV_per_atom": 38, "magnetic_order": "ferromagnetic", "kind_of_order_is_decided_in_this_method": false}, "notes_on_the_results": {"notes": ["The unshifted direct gap is under 0.15 eV. The dipoles grow as one over that gap, and a shift doesn't shrink them, so the absorption near the edge can be far too high. So none of the figures in these notes is given as a value.", "Optical spectrum by independent particles, in the DFT code with r²SCAN, without excitons, local fields, phonons or spin–orbit coupling. Every transition is moved up by 0.22 eV, which makes the least direct gap 0.30 eV, as in HSE06. The band gap in HSE06 is 0.28 eV, and without phonons nothing is absorbed between the two.", "The transition across r²SCAN's least direct gap, at a point near k = (0.03, −0.52, 0.3), is weak: its Kane energy 2|p|²/m is 0.02 eV, as a mean over polarisations. No transition at that point up to 3.0 eV higher has a mean Kane energy of 1 eV. But absorption is strong just above that gap, from transitions at other k-points, so this one doesn't describe the edge, which is given no Kane energy.", "Averaged over polarisations, absorption reaches 1 per μm (10⁴ cm⁻¹) at 0.30 eV, which is 0.02 eV above the band gap of 0.28 eV, and 10 per μm at 0.39 eV. At 589 nm (2.10 eV) it is 27 per μm.", "The polarisations' onsets lie close together: their spread, from where one reaches 1 per μm to where all do, is 0.06 eV.", "Up to 7 eV, the mean ε₂ has peaks of 19 at 0.4 eV, 4.6 at 1.9 eV and 1.7 at 4.5 eV.", "With the ions held, the mean permittivity is 15.23 in the static limit, for a long-wave index of 3.90 and a birefringence of 2.859. At 589 nm the mean refractive index is 1.28 (1.40 at 35° from a, 1.12 at 31° from c and 1.71 at 15° from b), with a birefringence of 0.590. That photon's energy lies above the direct gap, so the index there is the real part of a complex one, and can change fast with the wavelength. The mean index doesn't rise from 656 nm to 486, where it is 1.99 and 1.19, so it has no Abbe number.", "Sunlight (AM1.5G) offers 69.0 mA/cm² above the band gap of 0.28 eV, of which a film 500 nm thick on a mirror, with no reflection at its front, absorbs 68.8. With only the radiative loss of a perfect absorber with that gap, the film's efficiency would be 4.3%.", "The shift exceeds the gap that it corrects, so the strength of the absorption near the edge is uncertain. In a magnet one shift for all transitions is crude, and those within an ion's own shell, which colour many such crystals, are missing. If p, d or f levels of Au form a band edge, spin–orbit coupling mixes them, which can brighten a weak or forbidden transition, though not one that parity forbids.", "The remaining notes are on the crystal's structure and ground state.", "The magnetic order is undecided, since the lowest states are too close to rank with confidence.", "Without a U, the gap in r²SCAN of a compound with moments on an open d shell can be several times too narrow."], "on_the_method": {"known_error": "Our tests don't cover a spectrum that fails its checks."}}, "run_times": {"this_property": ["HSE06 single point with band energies, 2 runs (19 atoms, 36 k-points, bands at 14 k-points, spin-polarised): 1.9 to 2.3 min each on 16 vCPUs (AMD EPYC).", "PBEsol+U single point, 2 runs (19 atoms, 12 k-points, spin-polarised): 11 s each on 4 vCPUs (AMD EPYC).", "PBEsol+U search for the lowest filling of the orbitals (19 atoms, 12 k-points, spin-polarised, light settings): 15 s on 4 vCPUs (AMD EPYC).", "HSE06 single point with band energies (19 atoms, 36 k-points, bands at 14 k-points, spin-polarised): 12 min on 16 vCPUs (AMD EPYC).", "r²SCAN single point with independent-particle optics, 2 runs (19 atoms, 336 k-points, spin-polarised): 2.9 min (1 k-point for the optics, 23 empty bands) and 52 min (61 empty bands) on 16 vCPUs (AMD EPYC).", "Together these used 19 vCPU-hours."]}}